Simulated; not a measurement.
{"formula": "CaAu2Ga3", "space_group": "C2/m", "property": "Bader charges", "method": {"name": "r²SCAN, with Bader's analysis of the density", "program": "our DFT code", "known_error": "In our tests on over 100 crystals, our DFT code's and VASP's mean charges of an element differed by 0.01 e in the median, and by about 0.3 e at most, in perchlorates, where our DFT code's match a calculation with all the electrons."}, "notes": ["Sites are numbered by element in the order of the structure's list, and are given only where an element's atoms differ by 0.05 e or more.", "A Bader charge is not an oxidation state: in a salt it's usually smaller, and in an alloy it also counts how the atoms share the space.", "Our own script averages the atoms' charges, and gives any maximum of the density on a bond between two like atoms of a non-metal or metalloid to those atoms.", "Electrons between the atoms, as in an electride, count as an atom's unless the density has a maximum there.", "The values leave out spin–orbit coupling."], "caution": "The crystal's structure or ground state is in some doubt; see the notes after the results.", "values": {"mean_charges_e": {"Ca": 1.41, "Au": -1.14, "Ga": 0.29}, "charges_of_unlike_sites_e": {"Au1": -1.22, "Au2": -1.06}, "mean_basin_volumes_Å3": {"Ca": 13.5, "Au": 26.2, "Ga": 17.1}}, "structure": {"cell": {"a": 16.706, "b": 4.366, "c": 7.267, "beta": 117.82}, "sites": [["Ca", "4i", 0.1235, 0, 0.0909], ["Au", "4i", 0.2181, 0, 0.7265], ["Au", "4i", 0.4942, 0, 0.7921], ["Ga", "4i", 0.0489, 0, 0.4184], ["Ga", "4i", 0.3188, 0, 0.5274], ["Ga", "4i", 0.3329, 0, 0.1473]], "relaxed_in": "r²SCAN", "starting_structure": "a calculated one from the Alexandria database"}, "ground_state": {"method": "r²SCAN", "program": "our DFT code", "energy_above_hull_meV_per_atom": 47, "magnetic_order": "none"}, "notes_on_the_results": {"notes": ["The remaining notes are on the crystal's structure and ground state.", "The crystal's relaxation moved far from the starting structure."]}, "run_times": {"this_property": ["Our DFT code, r²SCAN single point with Bader charges (12 atoms, 384 k-points): 14 s on 16 vCPUs (AMD EPYC)."]}}